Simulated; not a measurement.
{"formula": "Bi7O5F11", "space_group": "C2", "property": "large polarons", "method": {"name": "r²SCAN, by Fröhlich's model and Feynman's solution of it, from the band masses, the Born charges and the vibrations at Γ", "program": "dft", "known_error": "In our tests on six simple semiconductors and halides, the electrons' coupling lay within 20% of the value that follows from measurements in five (listed by Devreese, arXiv:cond-mat/0004497) and was half of it in CuCl (whose measured phonon we took from memory), and holes, edges of d or f bands and compounds of Pb, Bi or Po weren't tested."}, "notes": ["Spin–orbit coupling is left out. Where an edge is made of the levels of Bi, other than s levels, it can change that carrier's mass severalfold, and the other values change with the mass.", "Masses are in electron masses, at the polar phonons' energy from each band edge, and α is the Fröhlich coupling. The model leaves out short-range forces, which can trap a carrier whatever its α.", "Here k is in the reciprocal vectors of the cell that is given.", "The remaining notes are on the crystal's structure and ground state.", "With spin–orbit coupling a gap in r²SCAN is usually too narrow, so it needn't be nearer the real one than the gap without."], "caution": "Some of these results are doubtful; see the notes after them.", "structure": {"cell": {"a": 13.547, "b": 5.536, "c": 9.178, "beta": 95.73}, "sites": [["Bi", "2a", 0, 0, 0], ["Bi", "4c", 0.0693, 0.6078, 0.7119], ["Bi", "4c", 0.1251, 0.0232, 0.4206], ["Bi", "4c", 0.193, 0.5953, 0.1392], ["O", "2b", 0, 0.8096, 0.5], ["O", "4c", 0.0573, 0.8233, 0.2257], ["O", "4c", 0.107, 0.7295, 0.9499], ["F", "2b", 0, 0.3037, 0.5], ["F", "4c", 0.0578, 0.3321, 0.2169], ["F", "4c", 0.1418, 0.972, 0.6918], ["F", "4c", 0.179, 0.2434, 0.981], ["F", "4c", 0.1894, 0.6587, 0.4643], ["F", "4c", 0.2439, 0.9671, 0.2419]], "relaxed_in": "r²SCAN", "starting_structure": "a measured one from the Crystallography Open Database"}, "values": {"electron_frohlich_coupling": 3.96, "electron_polaron_binding_meV": 202, "electron_polaron_mass_m_e": 3.1, "hole_frohlich_coupling": null, "hole_polaron_binding_meV": null, "hole_polaron_mass_m_e": null, "mean_longitudinal_polar_phonon_meV": 48}, "ground_state": {"method": "r²SCAN", "program": "dft", "energy_above_hull_meV_per_atom": 0, "magnetic_order": "none"}, "notes_on_the_results": {"notes": ["ε∞ is 3.95 and ε₀ is 32.5, and 1/ε∞ − 1/ε₀, as a mean over directions, is 0.220. The longitudinal polar modes that screen most lie between 31 and 70 meV.", "Electrons, at the zone-boundary point k = (1, 0, 0): the conductivity mass is 1.0, and α uses ⟨√m⟩² = 1.1. Summed over the polar modes, α is 3.96, and with a mean phonon of 48 meV the length √(ħ/2mω) is 8.5 Å. The polaron is bound by 202 meV, and its mass is 3.1. With the band's anisotropy, the coupling is taken to add to the polaron's mass as α = 4.48 would in a round band. By direction and band, the masses run from about 0.67 to 2.9 or more, so one mass stands for them only roughly. Another valley at the zone-boundary point k = (0, 0, 0.5), 0.06 eV further from the gap, is left out.", "Holes, at a point near k = (0, 0.35, 0.5): the conductivity mass is 6.3, and α uses ⟨√m⟩² = 11. Summed over the polar modes, α is 12.81, and with a mean phonon of 48 meV the length √(ħ/2mω) is 2.7 Å. The polaron is bound by 969 meV, and its mass is 20000. With the band's anisotropy, the coupling is taken to add to the polaron's mass as α = 20.68 would in a round band. By direction and band, the masses run from about 2.3 to 48 or more, so one mass stands for them only roughly. The polaron's binding and mass are unsure, since so strongly coupled a carrier may well trap itself and hop, which a large polaron's model doesn't describe. None of these numbers for the holes counts as a value, since in r²SCAN another valley at a point near k = (0.68, 0, 0.41), or a flat stretch of the band, lies within 0.05 eV of their edge, and the model leaves that out.", "The remaining notes are on the crystal's structure and ground state.", "Without spin–orbit coupling, a wide gap in r²SCAN of an oxide of Bi is typically within about 10% of the measured edge of absorption."]}, "run_times": {"this_property": ["r²SCAN DFPT Γ-point phonons, permittivity and Born charges with their ground state (23 atoms, 30 k-points, further k-points of its own for the field's response): 84 s on 16 vCPUs (AMD EPYC).", "r²SCAN single point with band energies, 4 runs (23 atoms, 30 k-points): from 9 s (bands at 22 k-points) to 51 s (bands at 197 k-points) on 16 vCPUs (AMD EPYC), summing to 1.7 min.", "r²SCAN single point with band energies, 4 runs (23 atoms, 30 k-points): from 13 s (bands at 1 k-point) to 20 s (bands at 16 k-points) on 4 vCPUs (AMD EPYC), summing to 66 s.", "Together these used 54 vCPU-minutes."]}}